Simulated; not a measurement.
{"formula": "Tl2TcBrCl6", "space_group": "P1", "property": "magnetic ground state among collinear orders", "method": {"name": "r²SCAN+rVV10", "program": "dft", "known_error": "On insulators without a U in our tests, it told rightly whether a magnet has a net moment or is an antiferromagnet in 124 of 135, missed measured ordered moments by 0.4 μB on average, and gave an order to 9 of 22 that really have none. Its competing phases and elements may have used any of our builds. Put on one zero, their energies agreed within 0.13 meV per atom in nine of ten, but about one magnetic run in fifty ended in another state."}, "notes": ["The moments are spins alone, and a site's is that within a sphere whose radius is about 0.4 of its atom's shortest bond. That holds only a third to three quarters of a 4d or 5d ion's spin.", "A label such as Tl2 counts that element's sites, in the structure's order.", "The values with spin–orbit coupling rest on a further run, with no atom moved and the spins started along c. All the others leave it out.", "Without a U, the gap in r²SCAN+rVV10 of a compound with moments on an open d shell can be several times too narrow."], "caution": "Some of these results are doubtful; see the notes after them.", "values": {"magnetic_order": "ferromagnetic", "kind_of_order_is_decided_in_this_method": true, "net_moment_μB_per_formula_unit": 2.0, "magnetisation_T": 0.077, "site_moments_μB": {"Tl2": -0.18, "Tc": 1.88, "Br": -0.2, "Cl2": 0.03}, "with_spin_orbit": {"sizes_of_spin_moments_μB": {"Tl": {"from": 0.0, "to": 0.18}, "Tc": 1.87, "Br": 0.19}, "net_spin_moment_μB_per_formula_unit": 2.0}, "without_it_on_the_same_k_points": {"sizes_of_spin_moments_μB": {"Tl": {"from": 0.0, "to": 0.18}, "Tc": 1.88, "Br": 0.2}, "net_spin_moment_μB_per_formula_unit": 2.0}, "list_of_orders": [{"order": "parallel spins", "energy_meV_per_magnetic_atom": 0}, {"order": "spins opposed in none of the Tc–Tc pairs at 6.59 Å, none at 6.78 Å and half at 8.60 Å", "energy_meV_per_magnetic_atom": 2.5}, {"order": "spins opposed in none of the Tc–Tc pairs at 6.59 Å, none at 6.78 Å and all at 8.60 Å", "energy_meV_per_magnetic_atom": 4.9}, {"order": "spins opposed in all of the Tc–Tc pairs at 6.59 Å, half at 6.78 Å and all at 8.60 Å", "energy_meV_per_magnetic_atom": 69}]}, "structure": {"cell": {"a": 6.586, "b": 6.787, "c": 8.603, "alpha": 90.8, "beta": 112.38, "gamma": 119.17}, "sites": [["Tl", "1a", 0, 0, 0], ["Tl", "1a", 0.0653, 0.5856, 0.6211], ["Tc", "1a", 0.3019, 0.1957, 0.4964], ["Br", "1a", 0.2783, 0.6964, 0.9803], ["Cl", "1a", 0.082, 0.1711, 0.664], ["Cl", "1a", 0.0936, 0.3558, 0.3103], ["Cl", "1a", 0.5204, 0.0499, 0.6942], ["Cl", "1a", 0.5285, 0.2147, 0.3382], ["Cl", "1a", 0.6328, 0.5807, 0.6589], ["Cl", "1a", 0.9628, 0.8158, 0.335]], "relaxed_in": "r²SCAN+rVV10", "starting_structure": "a calculated one from the Alexandria database"}, "ground_state": {"method": "r²SCAN+rVV10", "program": "dft", "energy_above_hull_meV_per_atom": 118}, "notes_on_the_results": {"notes": ["By their coarse meshes of k-points, the list's energies can be several meV off.", "The crystal's relaxation moved far from the starting structure.", "This is the lowest state found from 14 collinear starts. The list's distances and energies, per Tc, are from rougher runs with fewer k-points, on the structure relaxed from parallel spins. With the two compared states relaxed and with the full k-points, the best other state of short period (spins opposed in none of the pairs at 6.59 Å, none at 6.78 Å and all at 8.60 Å) lies 4.9 meV per Tc higher. An order that turns over less often, as with two layers up and two down, or unevenly, as with one spin in four, lies closer to parallel spins, at +2.4 meV per Tc with the full k-points, but isn't counted as the best other state. The list leaves out further states, from +69 up."]}}